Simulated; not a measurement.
{"formula": "NiPt3Al", "space_group": "Cmcm", "property": "Bader charges", "method": {"name": "r²SCAN, with Bader's analysis of the density", "program": "our DFT code", "known_error": "In our tests on over 100 crystals, our DFT code's and VASP's mean charges of an element differed by 0.01 e in the median, and by about 0.3 e at most, in perchlorates, where our DFT code's match a calculation with all the electrons."}, "notes": ["Sites are numbered by element in the order of the structure's list, and are given only where an element's atoms differ by 0.05 e or more.", "A Bader charge is not an oxidation state: in a salt it's usually smaller, and in an alloy it also counts how the atoms share the space.", "Our own script averages the atoms' charges, and gives any maximum of the density on a bond between two like atoms of a non-metal or metalloid to those atoms.", "Electrons between the atoms, as in an electride, count as an atom's unless the density has a maximum there.", "The values leave out spin–orbit coupling.", "The remaining notes are on the crystal's structure and ground state.", "r²SCAN can give a metal moments that are too large, or that the real one lacks, and can choose the wrong order."], "structure": {"cell": {"a": 3.927, "b": 18.12, "c": 3.92}, "sites": [["Ni", "4c", 0, 0.1522, 0.25], ["Pt", "4c", 0, 0.559, 0.25], ["Pt", "4c", 0, 0.7497, 0.25], ["Pt", "4c", 0, 0.9432, 0.25], ["Al", "4c", 0, 0.3487, 0.25]], "relaxed_in": "r²SCAN", "starting_structure": "a calculated one from the Alexandria database"}, "values": {"mean_charges_e": {"Ni": 0.31, "Pt": -0.84, "Al": 2.21}, "charges_of_unlike_sites_e": {"Pt1": -0.7, "Pt2": -1.17, "Pt3": -0.64}, "mean_basin_volumes_Å3": {"Ni": 10.2, "Pt": 18.3, "Al": 4.7}}, "ground_state": {"method": "r²SCAN", "program": "our DFT code", "energy_above_hull_meV_per_atom": 10, "magnetic_order": "ferromagnetic"}, "run_times": {"this_property": ["Our DFT code, r²SCAN single point with Bader charges (10 atoms, 1,536 k-points, spin-polarised): 1.9 min on 16 vCPUs (Intel Xeon)."]}}